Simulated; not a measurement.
{"formula": "HfPdAl", "space_group": "Pnma", "property": "orbital make-up of the electronic states", "method": {"name": "r²SCAN, with Löwdin's projections of the states", "program": "our DFT code", "known_error": "In our tests on 61 crystals, our DFT code and VASP agreed within 0.05 eV on a centre and 1 point on a share nine times in ten, but another choice of orbitals often changes a share by 10 to 60% of itself, and typically moves a centre by 0.1 eV, or by 0.3 for an early metal's d and 0.7 for a metal's p."}, "notes": ["Our DFT code projects the states on free atoms' orbitals, made orthogonal by Löwdin's method, and our own script averages over energy, so counts and shares are approximate.", "A shell's centre is the mean energy of the middle 80% of its filled states, over all its element's atoms, and its marks are the means around their 10% and 90% points. Its count includes its share of the bonds, so a formally empty shell has one too.", "Energies are from the Fermi level, and states are counted down to −12 eV, or −17 for Hf 5d and Al 3p. A shell may have gaps between its marks, so its centre is a mean and needn't be a level. Weight in a distant band can pull a mark far out, and the centre too.", "Densities of states are of both spins, and are converged to about 5%, except beside narrow peaks and in dips. Those at the Fermi level are averaged over about 0.1 eV, so beside a steep edge they take in its tail.", "The rest of the states lies in shells that aren't named, such as most elements' outer s, or in no orbital, as between the atoms. Most metals' empty p shells aren't projected on, so their neighbours' counts and shares take in part of that weight.", "These states are calculated without spin–orbit coupling, which would split Hf 5d."], "caution": "The crystal's structure or ground state is in some doubt; see the notes after the results.", "structure": {"cell": {"a": 6.659, "b": 4.2, "c": 7.439}, "sites": [["Hf", "4c", 0.0124, 0.25, 0.186], ["Pd", "4c", 0.2676, 0.25, 0.898], ["Al", "4c", 0.1562, 0.25, 0.5714]], "relaxed_in": "r²SCAN", "starting_structure": "a calculated one from the Open Quantum Materials Database"}, "values": {"filled_shells": {"Hf 5d": {"electrons_per_atom": 2.9, "centre_eV": -2.38, "lower_mark_eV": -5.7, "upper_mark_eV": -0.3}, "Pd 4d": {"electrons_per_atom": 9.2, "centre_eV": -4.3, "lower_mark_eV": -5.4, "upper_mark_eV": -3.0}, "Al 3p": {"electrons_per_atom": 2.4, "centre_eV": -3.05, "lower_mark_eV": -6.3, "upper_mark_eV": -0.5}}, "states_at_the_fermi_level_per_eV_per_atom": 0.56, "mean_states_per_eV_per_atom_in_ranges_from_the_fermi_level": {"−1.5 to 0 eV": 0.6, "−0.3 to 0 eV": 0.69, "0 to 0.3 eV": 0.5, "0 to 1.5 eV": 0.64}, "shares_at_the_fermi_level_percent": {"Hf 5d": 58, "Al 3p": 20, "Pd 4d": 10, "the rest": 12}, "states_at_the_fermi_level_per_eV_per_atom_of_its_element": {"Hf 5d": 0.97, "Pd 4d": 0.17, "Al 3p": 0.34}}, "ground_state": {"method": "r²SCAN", "program": "our DFT code", "energy_above_hull_meV_per_atom": 50, "magnetic_order": "none"}, "notes_on_the_results": {"notes": ["Within 1.5 eV of the Fermi level the density of states, per eV and atom and averaged over about 0.1 eV, is highest (0.98) at +0.70 eV. It stays above half of that from −1.63 to +1.43 eV, which reaches beyond those 1.5 eV. Within 1.5 eV of the Fermi level it is lowest (0.41) at the upper end of that range.", "The remaining notes are on the crystal's structure and ground state.", "The crystal lies 50 meV per atom above another structure of this formula, one built by analogy with a form of HfPtAl, in space group P-62c."]}, "run_times": {"this_property": ["Our DFT code, r²SCAN single point with density of states (12 atoms, 270 k-points, 1,440-point k-mesh for the density of states): 53 s on 16 vCPUs (Intel Xeon)."]}}